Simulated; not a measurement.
{"formula": "K4P2S6·4H2O", "space_group": "P2_1/c", "property": "spin–orbit splittings at the band edges", "method": {"name": "r²SCAN with spin–orbit coupling", "program": "dft", "known_error": "In our tests on 11 semiconductors with no atom heavier than tellurium, r²SCAN's split-off energies were typically 5% under the measured ones (in Carrier and Wei, arXiv:cond-mat/0403409), while its gaps are usually too narrow, and its spin splittings have had only one test against measurement (Sakano et al., arXiv:1205.3005)."}, "notes": ["The bands, and so the gap, were made self-consistent with spin–orbit coupling, with no atom moved.", "The crystal has an inversion, which with time reversal keeps every level twofold, so no band's spins are split.", "Coordinates of k are in the reciprocal axes of the conventional cell.", "The remaining notes are on the crystal's structure and ground state.", "The gap in r²SCAN is typically 20 to 30% too narrow, by our tests."], "values": {"r²SCAN_gap_without_the_coupling_eV": 3.32, "r²SCAN_gap_with_the_coupling_eV": 3.32, "valence_top_at": "near k = (0.38, 0, −0.75)", "conduction_bottom_at": "near k = (0.1, 0, −0.42)", "valence_spin_splitting_meV": 0, "valence_spin_splitting_coefficient_α_eV_Å": 0, "conduction_spin_splitting_meV": 0, "conduction_spin_splitting_coefficient_α_eV_Å": 0}, "structure": {"cell": {"a": 7.919, "b": 11.332, "c": 11.64, "beta": 129.11}, "sites": [["K", "4e", -0.0002, 0.2255, 0.4003], ["K", "4e", 0.4806, 0.6514, 0.5303], ["H", "4e", 0.087, 0.004, 0.9153], ["H", "4e", 0.1351, 0.0128, 0.71], ["H", "4e", 0.2312, 0.0536, 0.0765], ["H", "4e", 0.3289, 0.5132, 0.2129], ["P", "4e", 0.3583, 0.5348, 0.8865], ["O", "4e", 0.2165, 0.0517, 0.9865], ["O", "4e", 0.2669, 0.5359, 0.26], ["S", "4e", 0.1603, 0.6236, 0.9109], ["S", "4e", 0.2108, 0.1105, 0.2563], ["S", "4e", 0.4869, 0.6445, 0.8225]], "relaxed_in": "r²SCAN", "starting_structure": "a calculated one from the Materials Project"}, "ground_state": {"method": "r²SCAN", "program": "dft", "energy_above_hull_meV_per_atom": 7, "magnetic_order": "none"}, "notes_on_the_results": {"notes": ["Without the coupling, neither edge is a threefold level that lies clear of the other bands, so no split-off energy is given."]}, "run_times": {"this_property": ["r²SCAN+SOC single point with band energies (48 atoms, 12 k-points, with a search for the band edges over many further k-points): 53 s on 16 vCPUs (AMD EPYC)."]}}